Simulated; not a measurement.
{"formula": "Rb3Ce2AcS6", "space_group": "C2/m", "property": "band gap", "method": {"name": "HSE06, without phonons or spin–orbit coupling", "program": "dft", "known_error": "We have no test on such magnets, and in our tests on 44 magnetic insulators of 3d metals HSE06 missed the measured gap by 0.7 eV on average."}, "notes": ["Spin–orbit coupling, which is left out, splits a partly filled f shell, and may change this gap markedly.", "Coordinates of k are in the reciprocal axes of the conventional cell.", "The remaining notes are on the crystal's structure and ground state.", "r²SCAN leaves the 4f electron of trivalent Ce at the Fermi level, which can make an insulator a metal. A partly filled 4f shell has several states in r²SCAN, and a calculation can end in one that is up to 0.1 eV per atom above the lowest.", "r²SCAN+rVV10 can choose the wrong magnetic order, or give one to a crystal that really has none."], "caution": "The crystal's structure or ground state is in some doubt; see the notes after the results.", "values": {"band_gap_eV": 3.17, "gap_type": "direct", "valence_top_at": "zone-boundary point k = (0, 1, 0)", "conduction_bottom_at": "zone-boundary point k = (0, 1, 0)", "least_direct_gap_eV": 3.17, "band_gap_with_spin_orbit_eV": null}, "structure": {"cell": {"a": 7.461, "b": 12.923, "c": 8.005, "beta": 108.12}, "sites": [["Rb", "2a", 0, 0, 0], ["Rb", "4g", 0, 0.3342, 0], ["Ce", "4h", 0, 0.1668, 0.5], ["Ac", "2d", 0, 0.5, 0.5], ["S", "4i", 0.2237, 0, 0.7016], ["S", "8j", 0.2391, 0.3282, 0.7017]], "relaxed_in": "r²SCAN+rVV10", "starting_structure": "a calculated one from the Alexandria database"}, "ground_state": {"method": "r²SCAN+rVV10", "program": "dft", "energy_above_hull_meV_per_atom": 4, "band_gap_eV": 1.0, "band_gap_with_spin_orbit_eV": 0.96, "magnetic_order": "antiferromagnetic", "kind_of_order_is_decided_in_this_method": false}, "notes_on_the_results": {"notes": ["HSE06 with spin–orbit coupling isn't set up here for magnets. The change that the coupling makes in r²SCAN+rVV10 would leave a gap of 3.13 eV, but what it does to this partly filled shell there needn't hold in HSE06.", "The remaining notes are on the crystal's structure and ground state.", "The magnetic order is undecided, since the lowest states are too close to rank with confidence.", "The gap depends on the order: in r²SCAN+rVV10 and on the same k-points, another state, with a net moment of 2.0 μB per formula unit, has a gap that is 0.11 eV narrower."]}, "run_times": {"this_property": ["HSE06 single point with band energies (12 atoms, 3×3×3 k-mesh, bands at 6 k-points, spin-polarised): 3.4 min on 32 vCPUs (Intel Xeon)."]}}